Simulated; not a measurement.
{"formula": "Ag2AsPSe4", "space_group": "P1", "property": "surface energy and band edges", "of": {"face": "(1 -1 0)", "terminations": ["Se, with As at 0.43 Å, Se at 0.86 Å and Ag at 1.46 Å beneath it as cut", "Se, with P at 0.38 Å, Se at 0.75 Å and Ag at 1.42 Å beneath it as cut"]}, "method": {"name": "r²SCAN+rVV10 on a slab, with HSE06 for the band edges that are marked so", "program": "dft", "known_error": "In our tests on ten faces, ionisation energies were on average 0.4 eV off in HSE06 and 0.8 in r²SCAN, and up to 1.1 and 1.7 too low (MgO), and seven faces' affinities 0.3 and 0.4 eV off on average, and up to 0.9 and 1.2; the surface energy is untested."}, "notes": ["The band edges are the crystal's own, and leave out the face's states in the gap, which either side may hold.", "The cut breaks 2.2 As–Se (2.36 Å) and 2.2 P–Se (2.25 Å) bonds per nm², for the two new faces together.", "The slab's two sides differ, so its energy and stress are their means, and any pair of numbers is in the order of the terminations.", "The slab is bare and stoichiometric. A learned potential (PET-OMat) chose its cut and starting positions, from which r²SCAN+rVV10 relaxed it, with its middle held. A reconstruction may have been missed.", "The remaining notes are on the crystal's structure and ground state.", "r²SCAN+rVV10 puts Cu's and Ag's filled d levels too high, so such a compound's gap is typically 0.6 to 1.1 eV too narrow, and can close."], "caution": "Some of these results are doubtful; see the notes after them.", "values": {"mean_surface_energy_J_per_m2": 0.39, "ionisation_energy_eV": [5.64, 6.37], "electron_affinity_eV": [4.0, 4.74], "ionisation_energy_hse06_eV": [5.93, 6.74], "electron_affinity_hse06_eV": [3.73, 4.54], "filled_surface_states_above_valence_top_eV": 0.47, "mean_tensile_surface_stress_averaged_over_directions_N_per_m": 0.3, "outer_atoms_move_out_from_slab_middle_A": [{"Se": -0.31}, {"Se": 0.21}]}, "structure": {"cell": {"a": 5.795, "b": 5.79, "c": 6.183, "alpha": 90.95, "beta": 91.35, "gamma": 99.41}, "sites": [["Ag", "1a", 0, 0, 0], ["Ag", "1a", -0.0169, 1.0108, 0.4965], ["As", "1a", 0.3582, 0.618, 0.8109], ["P", "1a", 0.5884, 0.3524, 0.3123], ["Se", "1a", 0.2408, 0.4038, 0.1378], ["Se", "1a", 0.3958, 0.2453, 0.6279], ["Se", "1a", 0.6195, 0.9776, 0.2375], ["Se", "1a", 0.9596, 0.6384, 0.7433]], "relaxed_in": "r²SCAN+rVV10", "starting_structure": "a calculated one from the Alexandria database", "slab": {"atoms": 40, "thickness_A": 22.1, "surface_cell": {"a": 6.18, "b": 7.49, "gamma": 88.2}}}, "ground_state": {"method": "r²SCAN+rVV10", "program": "dft", "energy_above_hull_meV_per_atom": 87, "magnetic_order": "none"}, "notes_on_the_results": {"notes": ["Relaxing forms new P–Se bonds of 2.18 Å in place of severed ones.", "It moves Ag atoms by up to 2.4 Å, so the values are of a face that has rearranged, and may no longer end as it was cut.", "Another cut of this face gives 0.48 J/m², as the mean of its two sides."]}, "run_times": {"this_property": ["The learned potential PET-OMat, first guess at the structure, which DFT may not use (8 atoms): 12 s on 4 vCPUs (AMD EPYC).", "The learned potential PET-OMat, screening and relaxations of candidate slabs, 6 runs (at most 128 atoms): from 43 s (1 face) to 6.2 min (13 faces) on 16 vCPUs, summing to 12 min.", "r²SCAN+rVV10 single point, 43 runs: from 10 s (16 atoms, 36 k-points) to 10 min (80 atoms, 35 k-points, cell with vacuum) on 16 vCPUs, summing to 95 min.", "r²SCAN+rVV10 single point, 8 runs: from 17 s (8 atoms, 4×4×4 k-mesh) to 41 s (24 atoms, 4 k-points, cell with vacuum) on 4 vCPUs (Intel Xeon), summing to 3.9 min.", "r²SCAN+rVV10 relaxation in a fixed cell, 7 runs (cell with vacuum): from 40 s (24 atoms, 6 k-points, 7 steps) to 2.6 min (40 atoms, 9 k-points, 9 steps) on 16 vCPUs (Intel Xeon), summing to 11 min.", "r²SCAN+rVV10 single point with band energies, 3 runs (40 atoms, cell with vacuum): from 2.0 min to 2.7 min (both of those: 12 k-points, bands at 20 k-points) on 16 vCPUs (Intel Xeon), summing to 7.3 min.", "r²SCAN+rVV10 single point with band energies, 2 runs (8 atoms, 48 k-points, bands at 1 k-point): 19 s each on 4 vCPUs (Intel Xeon).", "HSE06 single point with band energies (8 atoms, 48 k-points, bands at 10 k-points): 40 s on 16 vCPUs (Intel Xeon).", "HSE06 single point, 3 runs (24 atoms, cell with vacuum): from 55 s (4 k-points) to 84 s (6 k-points) on 16 vCPUs (Intel Xeon), summing to 3.4 min.", "Together these used 35 vCPU-hours.", "These runs were for 11 cuts of its faces together."]}}